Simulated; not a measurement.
{"material": "amorphous Hf₀.₇B₀.₃O₁.₅₉N₀.₁₈ on 4H-SiC", "family": "amorphous insulators on GaN and silicon carbide", "design": {"channel": "4H-SiC", "host": "Hf", "guest": "B", "share": 0.3, "nitrogen": 0.1}, "what": "one periodic stack of amorphous Hf₀.₇B₀.₃O₁.₅₉N₀.₁₈ and 4H-SiC(0001), with two interfaces", "formula": "Hf26B11C120H24N7O70Si120", "method": "Quenched from the melt with the learned potential PET-MAD, and partly relaxed in r²SCAN with the channel's inner planes held. The barriers use this stack's line-up, HSE06 edges for the channel, and dielectric-dependent PBE0 edges for the vibrating glass. The channel is two mirrored halves, whose backs are capped with hydrogen and face each other across a gap.", "check_against_measurements": {"summary": "Barriers for holes were compared with 18 photoemission values from three groups, mostly of simple oxides on GaN. A change of insulator within one group's values was 0.63 eV off, against 1.03 eV for predicting no change, but among the metal oxides alone it was hardly better than predicting no change. Barriers for electrons failed the same check (1.6 eV off, no better than no change), and oxynitrides, the interface's own dipole and the other properties are unchecked.", "properties": {"barrier for holes": {"bar": "missed, with an error in a change of 0.63 eV, where 0.5 was allowed and predicting no change gives 1.03", "least_change_taken_as_resolved": "0.65 eV"}}, "failed": {"barrier for electrons": "an error in a change of 1.63 eV, against a bar of 0.50 and 1.60 for predicting no change"}}, "known_limit": "Against 12 measured cases on GaN and SiC, ten of this method's conduction edges were within about 0.8 eV, as often high as low. MgO's was about 3 eV too low, and that of an oxide of Al and Ti 1.5 eV too high. So a change in the barrier for electrons between insulators was no better than predicting none.", "caveats": ["By our own rule, a cell is partly crystallised if its cations' strongest Bragg peak is over half a perfect crystal's. Glassy ones have 0.15 to 0.4 of it, and some lie between.", "The hybrid's gaps of these glasses can miss those of real films by about 2 eV either way. Silica's is 9.9 eV against a measured 8.9 (Afanas'ev and Stesmans, 2000), and MgO's barriers on GaN are 2.3 eV for holes and 0.1 for electrons, against a measured 1.2 and 2.8 (Supardan and colleagues, 2019)."], "against_photoemission": "This very pair wasn't compared. In the check's HfO₂ on 4H-SiC, the insulator's conduction edge over the channel's valence edge is 0.23 eV above one group's measured value, and the barrier for holes is 0.57 eV above one group's measured value. Nitrogen moves the valence edge, and this design may miss by another amount.", "quench_ps": 14.1, "partly_crystallised": false, "strongest_bragg_peak_of_the_cations": 0.194, "barriers_ev": {"electrons": 0.671, "holes": 1.899}, "r2scan_gap_at_one_k_point_ev": 2.963, "largest_force_left_ev_angstrom": 0.219, "structure_from_learned_potential": {"lattice_angstrom": [[9.228, 5.328, 0.0], [-9.228, 5.328, 0.0], [0.0, 0.0, 43.825]], "sites_fractional": [["Si", 0.994, 0.5013, 0.6253], ["Si", 0.168, 0.8422, 0.6262], ["Si", 0.0017, 0.008, 0.6249], ["Si", 0.163, 0.3294, 0.626], ["Si", 0.3322, 0.6665, 0.6265], ["Si", 0.3345, 0.1666, 0.6243], ["Si", 0.5001, 0.503, 0.6265], ["Si", 0.6699, 0.8333, 0.6219], ["Si", 0.4984, 0.9952, 0.6257], ["Si", 0.6615, 0.3311, 0.6261], ["Si", 0.8324, 0.6628, 0.6268], ["Si", 0.8272, 0.1603, 0.624], ["C", 0.1655, 0.6703, 0.6128], ["C", 0.3348, 0.9997, 0.6104], ["C", 0.1677, 0.1679, 0.61], ["C", 0.3308, 0.4988, 0.6121], ["C", 0.4995, 0.8301, 0.6106], ["C", 0.4985, 0.3362, 0.6113], ["C", 0.6674, 0.6647, 0.6113], ["C", 0.8346, 0.0006, 0.6089], ["C", 0.6632, 0.1649, 0.6113], ["C", 0.8287, 0.4978, 0.6106], ["C", 0.9977, 0.8355, 0.6126], ["C", 0.996, 0.3326, 0.6123], ["Si", 0.1667, 0.6678, 0.5686], ["Si", 0.3335, 0.9996, 0.5677], ["Si", 0.1669, 0.167, 0.5676], ["Si", 0.3329, 0.4994, 0.5685], ["Si", 0.4993, 0.8326, 0.5677], ["Si", 0.4997, 0.3343, 0.5681], ["Si", 0.6669, 0.6656, 0.5679], ["Si", 0.834, 0.0003, 0.5668], ["Si", 0.6658, 0.1665, 0.5681], ["Si", 0.8322, 0.4995, 0.5679], ["Si", 0.9995, 0.8337, 0.5685], ["Si", 0.9992, 0.3333, 0.5683], ["C", 0.1667, 0.5, 0.5536], ["C", 0.3333, 0.8333, 0.5536], ["C", 0.1667, 1.0, 0.5536], ["C", 0.3333, 0.3333, 0.5536], ["C", 0.5, 0.6667, 0.5536], ["C", 0.5, 0.1667, 0.5536], ["C", 0.6667, 0.5, 0.5536], ["C", 0.8333, 0.8333, 0.5536], ["C", 0.6667, 1.0, 0.5536], ["C", 0.8333, 0.3333, 0.5536], ["C", 0.0, 0.6667, 0.5536], ["C", 0.0, 0.1667, 0.5536], ["Si", 0.1667, 0.5, 0.5104], ["Si", 0.3333, 0.8333, 0.5104], ["Si", 0.1667, 1.0, 0.5104], ["Si", 0.3333, 0.3333, 0.5104], ["Si", 0.5, 0.6667, 0.5104], ["Si", 0.5, 0.1667, 0.5104], ["Si", 0.6667, 0.5, 0.5104], ["Si", 0.8333, 0.8333, 0.5104], ["Si", 0.6667, 1.0, 0.5104], ["Si", 0.8333, 0.3333, 0.5104], ["Si", 0.0, 0.6667, 0.5104], ["Si", 0.0, 0.1667, 0.5104], ["C", 0.1667, 0.6667, 0.496], ["C", 0.3333, 0.0, 0.496], ["C", 0.1667, 0.1667, 0.496], ["C", 0.3333, 0.5, 0.496], ["C", 0.5, 0.8333, 0.496], ["C", 0.5, 0.3333, 0.496], ["C", 0.6667, 0.6667, 0.496], ["C", 0.8333, 0.0, 0.496], ["C", 0.6667, 0.1667, 0.496], ["C", 0.8333, 0.5, 0.496], ["C", 0.0, 0.8333, 0.496], ["C", 0.0, 0.3333, 0.496], ["Si", 0.1667, 0.6667, 0.4529], ["Si", 0.3333, 0.0, 0.4529], ["Si", 0.1667, 0.1667, 0.4529], ["Si", 0.3333, 0.5, 0.4529], ["Si", 0.5, 0.8333, 0.4529], ["Si", 0.5, 0.3333, 0.4529], ["Si", 0.6667, 0.6667, 0.4529], ["Si", 0.8333, 0.0, 0.4529], ["Si", 0.6667, 0.1667, 0.4529], ["Si", 0.8333, 0.5, 0.4529], ["Si", 0.0, 0.8333, 0.4529], ["Si", 0.0, 0.3333, 0.4529], ["C", 1.0, 0.5, 0.4387], ["C", 0.1667, 0.8333, 0.4387], ["C", 0.0, 0.0, 0.4387], ["C", 0.1667, 0.3333, 0.4387], ["C", 0.3333, 0.6667, 0.4387], ["C", 0.3333, 0.1667, 0.4387], ["C", 0.5, 0.5, 0.4387], ["C", 0.6667, 0.8333, 0.4387], ["C", 0.5, 1.0, 0.4387], ["C", 0.6667, 0.3333, 0.4387], ["C", 0.8333, 0.6667, 0.4387], ["C", 0.8333, 0.1667, 0.4387], ["Si", 1.0, 0.5, 0.3955], ["Si", 0.1667, 0.8333, 0.3955], ["Si", 0.0, 0.0, 0.3955], ["Si", 0.1667, 0.3333, 0.3955], ["Si", 0.3333, 0.6667, 0.3955], ["Si", 0.3333, 0.1667, 0.3955], ["Si", 0.5, 0.5, 0.3955], ["Si", 0.6667, 0.8333, 0.3955], ["Si", 0.5, 1.0, 0.3955], ["Si", 0.6667, 0.3333, 0.3955], ["Si", 0.8333, 0.6667, 0.3955], ["Si", 0.8333, 0.1667, 0.3955], ["C", 0.1667, 0.6667, 0.3811], ["C", 0.3333, 0.0, 0.3811], ["C", 0.1667, 0.1667, 0.3811], ["C", 0.3333, 0.5, 0.3811], ["C", 0.5, 0.8333, 0.3811], ["C", 0.5, 0.3333, 0.3811], ["C", 0.6667, 0.6667, 0.3811], ["C", 0.8333, 0.0, 0.3811], ["C", 0.6667, 0.1667, 0.3811], ["C", 0.8333, 0.5, 0.3811], ["C", 0.0, 0.8333, 0.3811], ["C", 0.0, 0.3333, 0.3811], ["H", 0.1667, 0.6667, 0.3567], ["H", 0.3333, 0.0, 0.3567], ["H", 0.1667, 0.1667, 0.3567], ["H", 0.3333, 0.5, 0.3567], ["H", 0.5, 0.8333, 0.3567], ["H", 0.5, 0.3333, 0.3567], ["H", 0.6667, 0.6667, 0.3567], ["H", 0.8333, 0.0, 0.3567], ["H", 0.6667, 0.1667, 0.3567], ["H", 0.8333, 0.5, 0.3567], ["H", 0.0, 0.8333, 0.3567], ["H", 0.0, 0.3333, 0.3567], ["Si", 0.9985, 0.5008, 0.0006], ["Si", 0.1719, 0.8342, 0.999], ["Si", 0.002, 0.0025, 0.9992], ["Si", 0.167, 0.3357, 1.0], ["Si", 0.3371, 0.6693, 0.001], ["Si", 0.3351, 0.1677, 0.9997], ["Si", 0.5053, 0.5049, 0.0001], ["Si", 0.6674, 0.8364, 0.9998], ["Si", 0.5038, 0.0057, 0.9992], ["Si", 0.6648, 0.3342, 0.9991], ["Si", 0.8332, 0.6716, 0.9982], ["Si", 0.837, 0.1712, 0.0024], ["C", 0.1677, 0.6674, 0.0145], ["C", 0.3348, 0.0018, 0.014], ["C", 0.1683, 0.1685, 0.0137], ["C", 0.336, 0.501, 0.0138], ["C", 0.5023, 0.8376, 0.0141], ["C", 0.5004, 0.3354, 0.014], ["C", 0.6687, 0.6707, 0.0146], ["C", 0.8352, 0.0017, 0.0142], ["C", 0.6693, 0.171, 0.0146], ["C", 0.8315, 0.5027, 0.013], ["C", 0.0033, 0.8353, 0.0124], ["C", 0.0027, 0.337, 0.0154], ["Si", 0.1668, 0.6671, 0.0575], ["Si", 0.3333, 0.0, 0.0571], ["Si", 0.1669, 0.1667, 0.0571], ["Si", 0.3339, 0.5, 0.0573], ["Si", 0.5005, 0.8343, 0.0572], ["Si", 0.5001, 0.3337, 0.0572], ["Si", 0.667, 0.6673, 0.0574], ["Si", 0.8335, 0.9999, 0.0575], ["Si", 0.6669, 0.1676, 0.0575], ["Si", 0.8326, 0.5005, 0.0569], ["Si", 0.0006, 0.8336, 0.0566], ["Si", 0.0006, 0.3342, 0.058], ["C", 0.1667, 0.5, 0.0717], ["C", 0.3333, 0.8333, 0.0717], ["C", 0.1667, 1.0, 0.0717], ["C", 0.3333, 0.3333, 0.0717], ["C", 0.5, 0.6667, 0.0717], ["C", 0.5, 0.1667, 0.0717], ["C", 0.6667, 0.5, 0.0717], ["C", 0.8333, 0.8333, 0.0717], ["C", 0.6667, 1.0, 0.0717], ["C", 0.8333, 0.3333, 0.0717], ["C", 0.0, 0.6667, 0.0717], ["C", 0.0, 0.1667, 0.0717], ["Si", 0.1667, 0.5, 0.1149], ["Si", 0.3333, 0.8333, 0.1149], ["Si", 0.1667, 1.0, 0.1149], ["Si", 0.3333, 0.3333, 0.1149], ["Si", 0.5, 0.6667, 0.1149], ["Si", 0.5, 0.1667, 0.1149], ["Si", 0.6667, 0.5, 0.1149], ["Si", 0.8333, 0.8333, 0.1149], ["Si", 0.6667, 1.0, 0.1149], ["Si", 0.8333, 0.3333, 0.1149], ["Si", 0.0, 0.6667, 0.1149], ["Si", 0.0, 0.1667, 0.1149], ["C", 0.1667, 0.6667, 0.1293], ["C", 0.3333, 0.0, 0.1293], ["C", 0.1667, 0.1667, 0.1293], ["C", 0.3333, 0.5, 0.1293], ["C", 0.5, 0.8333, 0.1293], ["C", 0.5, 0.3333, 0.1293], ["C", 0.6667, 0.6667, 0.1293], ["C", 0.8333, 0.0, 0.1293], ["C", 0.6667, 0.1667, 0.1293], ["C", 0.8333, 0.5, 0.1293], ["C", 0.0, 0.8333, 0.1293], ["C", 0.0, 0.3333, 0.1293], ["Si", 0.1667, 0.6667, 0.1724], ["Si", 0.3333, 0.0, 0.1724], ["Si", 0.1667, 0.1667, 0.1724], ["Si", 0.3333, 0.5, 0.1724], ["Si", 0.5, 0.8333, 0.1724], ["Si", 0.5, 0.3333, 0.1724], ["Si", 0.6667, 0.6667, 0.1724], ["Si", 0.8333, 0.0, 0.1724], ["Si", 0.6667, 0.1667, 0.1724], ["Si", 0.8333, 0.5, 0.1724], ["Si", 0.0, 0.8333, 0.1724], ["Si", 0.0, 0.3333, 0.1724], ["C", 1.0, 0.5, 0.1866], ["C", 0.1667, 0.8333, 0.1866], ["C", 0.0, 0.0, 0.1866], ["C", 0.1667, 0.3333, 0.1866], ["C", 0.3333, 0.6667, 0.1866], ["C", 0.3333, 0.1667, 0.1866], ["C", 0.5, 0.5, 0.1866], ["C", 0.6667, 0.8333, 0.1866], ["C", 0.5, 1.0, 0.1866], ["C", 0.6667, 0.3333, 0.1866], ["C", 0.8333, 0.6667, 0.1866], ["C", 0.8333, 0.1667, 0.1866], ["Si", 1.0, 0.5, 0.2298], ["Si", 0.1667, 0.8333, 0.2298], ["Si", 0.0, 0.0, 0.2298], ["Si", 0.1667, 0.3333, 0.2298], ["Si", 0.3333, 0.6667, 0.2298], ["Si", 0.3333, 0.1667, 0.2298], ["Si", 0.5, 0.5, 0.2298], ["Si", 0.6667, 0.8333, 0.2298], ["Si", 0.5, 1.0, 0.2298], ["Si", 0.6667, 0.3333, 0.2298], ["Si", 0.8333, 0.6667, 0.2298], ["Si", 0.8333, 0.1667, 0.2298], ["C", 0.1667, 0.6667, 0.2442], ["C", 0.3333, 0.0, 0.2442], ["C", 0.1667, 0.1667, 0.2442], ["C", 0.3333, 0.5, 0.2442], ["C", 0.5, 0.8333, 0.2442], ["C", 0.5, 0.3333, 0.2442], ["C", 0.6667, 0.6667, 0.2442], ["C", 0.8333, 0.0, 0.2442], ["C", 0.6667, 0.1667, 0.2442], ["C", 0.8333, 0.5, 0.2442], ["C", 0.0, 0.8333, 0.2442], ["C", 0.0, 0.3333, 0.2442], ["H", 0.1667, 0.6667, 0.2686], ["H", 0.3333, 0.0, 0.2686], ["H", 0.1667, 0.1667, 0.2686], ["H", 0.3333, 0.5, 0.2686], ["H", 0.5, 0.8333, 0.2686], ["H", 0.5, 0.3333, 0.2686], ["H", 0.6667, 0.6667, 0.2686], ["H", 0.8333, 0.0, 0.2686], ["H", 0.6667, 0.1667, 0.2686], ["H", 0.8333, 0.5, 0.2686], ["H", 0.0, 0.8333, 0.2686], ["H", 0.0, 0.3333, 0.2686], ["O", 0.5393, 0.4807, 0.8092], ["Hf", 0.0994, 0.7625, 0.8795], ["Hf", 0.1035, 0.8151, 0.7255], ["O", 0.4663, 0.8752, 0.8532], ["Hf", 0.4313, 0.0338, 0.8356], ["O", 0.2029, 0.4991, 0.9069], ["O", 0.6506, 0.3239, 0.9613], ["O", 0.5278, 0.1128, 0.714], ["O", 0.8786, 0.793, 0.7287], ["O", 0.6752, 0.5107, 0.9107], ["O", 0.8483, 0.1812, 0.9645], ["O", 0.7379, 0.9653, 0.7041], ["O", 0.135, 0.0068, 0.7647], ["O", 0.4302, 0.6476, 0.83], ["N", 0.3296, 0.1497, 0.6628], ["O", 0.3489, 0.3499, 0.7107], ["Hf", 0.6796, 0.6949, 0.9334], ["N", 0.1033, 0.7737, 0.7734], ["Hf", 0.6581, 0.942, 0.8846], ["O", 0.9115, 0.2561, 0.8301], ["Hf", 0.9353, 0.0925, 0.8205], ["O", 0.4761, 0.723, 0.7707], ["O", 0.4881, 0.6931, 0.7152], ["Hf", 0.1716, 0.6203, 0.9383], ["Hf", 0.829, 0.0697, 0.7444], ["O", 0.158, 0.4608, 0.8019], ["O", 0.8077, 0.851, 0.8985], ["Hf", 0.6284, 0.367, 0.8305], ["B", 0.2298, 0.0175, 0.6768], ["O", 0.6369, 0.4574, 0.7168], ["O", 0.0334, 0.1989, 0.769], ["B", 0.1868, 0.9284, 0.7792], ["O", 0.8399, 0.2568, 0.748], ["O", 0.2964, 0.8323, 0.7212], ["Hf", 0.3202, 0.4245, 0.8178], ["O", 0.2848, 0.4405, 0.8641], ["B", 0.9419, 0.9179, 0.8855], ["O", 0.5303, 0.7365, 0.8989], ["Hf", 0.696, 0.1774, 0.9345], ["O", 0.9345, 0.6043, 0.9028], ["B", 0.9676, 0.6485, 0.7779], ["N", 0.2615, 0.7853, 0.9047], ["O", 0.1898, 0.8281, 0.9611], ["Hf", 0.3453, 0.6611, 0.8724], ["Hf", 0.045, 0.3976, 0.7613], ["O", 0.3419, 0.1683, 0.9617], ["Hf", 0.6803, 0.6432, 0.6967], ["O", 0.147, 0.6325, 0.8523], ["Hf", 0.2156, 0.1286, 0.8674], ["O", 0.98, 0.5161, 0.6622], ["O", 0.8211, 0.6838, 0.961], ["Hf", 0.5392, 0.4278, 0.7638], ["O", 0.8065, 0.1173, 0.6609], ["O", 0.6212, 0.1938, 0.8467], ["O", 0.4962, 0.9707, 0.6623], ["O", 0.1493, 0.3277, 0.9626], ["B", 0.7933, 0.7091, 0.752], ["O", 0.6954, 0.8473, 0.6597], ["N", 0.5143, 0.0226, 0.9607], ["O", 0.335, 0.6631, 0.9637], ["Hf", 0.992, 0.4668, 0.8287], ["Hf", 0.355, 0.9819, 0.9313], ["O", 0.0069, 0.0413, 0.6624], ["B", 0.9292, 0.5922, 0.6788], ["O", 0.7342, 0.9479, 0.8421], ["O", 0.171, 0.878, 0.6639], ["O", 0.7918, 0.9617, 0.7858], ["O", 0.9984, 0.5008, 0.9633], ["Hf", 0.0063, 0.1675, 0.9367], ["O", 0.0351, 0.1573, 0.711], ["Hf", 0.478, 0.336, 0.932], ["O", 0.666, 0.8286, 0.9623], ["Hf", 0.4887, 0.9032, 0.7051], ["O", 0.6228, 0.3068, 0.7858], ["O", 0.0619, 0.9237, 0.8989], ["O", 0.6424, 0.3215, 0.6628], ["O", 0.5101, 0.5244, 0.6649], ["Hf", 0.4922, 0.2642, 0.6957], ["B", 0.5317, 0.6961, 0.7461], ["O", 0.1385, 0.2364, 0.8984], ["O", 0.3277, 0.3709, 0.7718], ["O", 0.1941, 0.021, 0.7071], ["B", 0.7958, 0.4894, 0.9072], ["O", 0.5501, 0.0094, 0.8012], ["B", 0.0632, 0.1722, 0.6793], ["O", 0.3772, 0.4161, 0.9109], ["O", 0.4046, 0.2308, 0.8424], ["O", 0.3693, 0.1512, 0.9044], ["O", 0.1578, 0.207, 0.8281], ["O", 0.4188, 0.2174, 0.7461], ["Hf", 0.5248, 0.1093, 0.7625], ["O", 0.5224, 0.5117, 0.962], ["O", 0.549, 0.0354, 0.9038], ["O", 0.8218, 0.1059, 0.9098], ["Hf", 0.2941, 0.4907, 0.6922], ["O", 0.834, 0.5058, 0.8401], ["N", 0.6408, 0.6541, 0.7487], ["Hf", 0.2058, 0.197, 0.7419], ["O", 0.9797, 0.6226, 0.7081], ["O", 0.0003, 0.0144, 0.9615], ["B", 0.2498, 0.3951, 0.8963], ["O", 0.6048, 0.9829, 0.7464], ["O", 0.9588, 0.5155, 0.7846], ["B", 0.7574, 0.9841, 0.6739], ["O", 0.9807, 0.9944, 0.8583], ["O", 0.1716, 0.4774, 0.7268], ["O", 0.3317, 0.6581, 0.6637], ["N", 0.8363, 0.6469, 0.6665], ["O", 0.7663, 0.3507, 0.9069], ["N", 0.1481, 0.3131, 0.6652], ["Hf", 0.5746, 0.8417, 0.8091], ["O", 0.3265, 0.001, 0.7908], ["O", 0.8324, 0.6382, 0.7735], ["O", 0.2218, 0.9462, 0.8525]]}, "structure_after_r2scan": {"lattice_angstrom": [[9.228, 5.328, 0.0], [-9.228, 5.328, 0.0], [0.0, 0.0, 43.825]], "sites_fractional": [["Si", 0.9954, 0.4983, 0.6251], ["Si", 0.1688, 0.8375, 0.6254], ["Si", 0.0019, 0.0044, 0.6241], ["Si", 0.1634, 0.3261, 0.6257], ["Si", 0.3337, 0.6641, 0.627], ["Si", 0.3349, 0.1623, 0.6243], ["Si", 0.502, 0.5004, 0.6263], ["Si", 0.6704, 0.8318, 0.6218], ["Si", 0.4988, 0.9919, 0.6256], ["Si", 0.6632, 0.3281, 0.6255], ["Si", 0.8341, 0.6601, 0.6272], ["Si", 0.8285, 0.1588, 0.6237], ["C", 0.1669, 0.667, 0.6127], ["C", 0.3355, 0.9965, 0.6101], ["C", 0.1688, 0.1651, 0.6099], ["C", 0.3321, 0.4968, 0.6125], ["C", 0.4999, 0.8277, 0.6106], ["C", 0.4993, 0.3333, 0.6114], ["C", 0.669, 0.6633, 0.6115], ["C", 0.8353, 0.9987, 0.6086], ["C", 0.6638, 0.1621, 0.6112], ["C", 0.8301, 0.4956, 0.6105], ["C", 0.9985, 0.8324, 0.6124], ["C", 0.9972, 0.3306, 0.612], ["Si", 0.1672, 0.6673, 0.5686], ["Si", 0.3338, 0.9991, 0.5676], ["Si", 0.1672, 0.1665, 0.5675], ["Si", 0.3331, 0.4992, 0.5685], ["Si", 0.4992, 0.832, 0.5677], ["Si", 0.4996, 0.3336, 0.5681], ["Si", 0.6673, 0.6653, 0.568], ["Si", 0.8341, 1.0, 0.5667], ["Si", 0.6658, 0.1658, 0.568], ["Si", 0.8323, 0.4992, 0.5679], ["Si", 0.9994, 0.833, 0.5684], ["Si", 0.9992, 0.3328, 0.5682], ["C", 0.1667, 0.5, 0.5536], ["C", 0.3333, 0.8333, 0.5536], ["C", 0.1667, 1.0, 0.5536], ["C", 0.3333, 0.3333, 0.5536], ["C", 0.5, 0.6667, 0.5536], ["C", 0.5, 0.1667, 0.5536], ["C", 0.6667, 0.5, 0.5536], ["C", 0.8333, 0.8333, 0.5536], ["C", 0.6667, 1.0, 0.5536], ["C", 0.8333, 0.3333, 0.5536], ["C", 0.0, 0.6667, 0.5536], ["C", 0.0, 0.1667, 0.5536], ["Si", 0.1667, 0.5, 0.5104], ["Si", 0.3333, 0.8333, 0.5104], ["Si", 0.1667, 1.0, 0.5104], ["Si", 0.3333, 0.3333, 0.5104], ["Si", 0.5, 0.6667, 0.5104], ["Si", 0.5, 0.1667, 0.5104], ["Si", 0.6667, 0.5, 0.5104], ["Si", 0.8333, 0.8333, 0.5104], ["Si", 0.6667, 1.0, 0.5104], ["Si", 0.8333, 0.3333, 0.5104], ["Si", 0.0, 0.6667, 0.5104], ["Si", 0.0, 0.1667, 0.5104], ["C", 0.1667, 0.6667, 0.496], ["C", 0.3333, 0.0, 0.496], ["C", 0.1667, 0.1667, 0.496], ["C", 0.3333, 0.5, 0.496], ["C", 0.5, 0.8333, 0.496], ["C", 0.5, 0.3333, 0.496], ["C", 0.6667, 0.6667, 0.496], ["C", 0.8333, 0.0, 0.496], ["C", 0.6667, 0.1667, 0.496], ["C", 0.8333, 0.5, 0.496], ["C", 0.0, 0.8333, 0.496], ["C", 0.0, 0.3333, 0.496], ["Si", 0.1667, 0.6667, 0.4529], ["Si", 0.3333, 0.0, 0.4529], ["Si", 0.1667, 0.1667, 0.4529], ["Si", 0.3333, 0.5, 0.4529], ["Si", 0.5, 0.8333, 0.4529], ["Si", 0.5, 0.3333, 0.4529], ["Si", 0.6667, 0.6667, 0.4529], ["Si", 0.8333, 0.0, 0.4529], ["Si", 0.6667, 0.1667, 0.4529], ["Si", 0.8333, 0.5, 0.4529], ["Si", 0.0, 0.8333, 0.4529], ["Si", 0.0, 0.3333, 0.4529], ["C", 1.0, 0.5, 0.4387], ["C", 0.1667, 0.8333, 0.4387], ["C", 0.0, 0.0, 0.4387], ["C", 0.1667, 0.3333, 0.4387], ["C", 0.3333, 0.6667, 0.4387], ["C", 0.3333, 0.1667, 0.4387], ["C", 0.5, 0.5, 0.4387], ["C", 0.6667, 0.8333, 0.4387], ["C", 0.5, 1.0, 0.4387], ["C", 0.6667, 0.3333, 0.4387], ["C", 0.8333, 0.6667, 0.4387], ["C", 0.8333, 0.1667, 0.4387], ["Si", 1.0, 0.5, 0.3955], ["Si", 0.1667, 0.8333, 0.3955], ["Si", 0.0, 0.0, 0.3955], ["Si", 0.1667, 0.3333, 0.3955], ["Si", 0.3333, 0.6667, 0.3955], ["Si", 0.3333, 0.1667, 0.3955], ["Si", 0.5, 0.5, 0.3955], ["Si", 0.6667, 0.8333, 0.3955], ["Si", 0.5, 1.0, 0.3955], ["Si", 0.6667, 0.3333, 0.3955], ["Si", 0.8333, 0.6667, 0.3955], ["Si", 0.8333, 0.1667, 0.3955], ["C", 0.1667, 0.6667, 0.3811], ["C", 0.3333, 0.0, 0.3811], ["C", 0.1667, 0.1667, 0.3811], ["C", 0.3333, 0.5, 0.3811], ["C", 0.5, 0.8333, 0.3811], ["C", 0.5, 0.3333, 0.3811], ["C", 0.6667, 0.6667, 0.3811], ["C", 0.8333, 0.0, 0.3811], ["C", 0.6667, 0.1667, 0.3811], ["C", 0.8333, 0.5, 0.3811], ["C", 0.0, 0.8333, 0.3811], ["C", 0.0, 0.3333, 0.3811], ["H", 0.1667, 0.6667, 0.3567], ["H", 0.3333, 0.0, 0.3567], ["H", 0.1667, 0.1667, 0.3567], ["H", 0.3333, 0.5, 0.3567], ["H", 0.5, 0.8333, 0.3567], ["H", 0.5, 0.3333, 0.3567], ["H", 0.6667, 0.6667, 0.3567], ["H", 0.8333, 0.0, 0.3567], ["H", 0.6667, 0.1667, 0.3567], ["H", 0.8333, 0.5, 0.3567], ["H", 0.0, 0.8333, 0.3567], ["H", 0.0, 0.3333, 0.3567], ["Si", 0.9973, 0.5024, 0.0008], ["Si", 0.17, 0.8365, 0.9996], ["Si", 0.9999, 0.0023, 0.9996], ["Si", 0.1635, 0.3357, 0.0], ["Si", 0.3368, 0.6702, 0.0018], ["Si", 0.3341, 0.1708, 0.0006], ["Si", 0.5023, 0.5009, 0.9997], ["Si", 0.665, 0.8351, 0.9999], ["Si", 0.4999, 0.0047, 0.9998], ["Si", 0.6652, 0.333, 0.9996], ["Si", 0.8316, 0.671, 0.9986], ["Si", 0.8344, 0.1701, 0.0021], ["C", 0.1672, 0.6683, 0.0146], ["C", 0.3333, 0.0036, 0.0146], ["C", 0.1655, 0.1695, 0.0138], ["C", 0.3339, 0.4998, 0.0137], ["C", 0.501, 0.8377, 0.0146], ["C", 0.5014, 0.3357, 0.0146], ["C", 0.6656, 0.6687, 0.0144], ["C", 0.8332, 0.0013, 0.0142], ["C", 0.6678, 0.1693, 0.0148], ["C", 0.831, 0.5029, 0.0133], ["C", 0.0009, 0.8356, 0.0129], ["C", 0.9999, 0.3367, 0.0152], ["Si", 0.1666, 0.6671, 0.0575], ["Si", 0.3333, 0.0005, 0.0573], ["Si", 0.1664, 0.1671, 0.0572], ["Si", 0.3334, 0.4993, 0.0572], ["Si", 0.5003, 0.8343, 0.0575], ["Si", 0.5006, 0.334, 0.0574], ["Si", 0.6663, 0.6667, 0.0572], ["Si", 0.8331, 0.9997, 0.0574], ["Si", 0.6666, 0.1671, 0.0576], ["Si", 0.8324, 0.5005, 0.057], ["Si", 0.0001, 0.8337, 0.0568], ["Si", 0.0001, 0.334, 0.0578], ["C", 0.1667, 0.5, 0.0717], ["C", 0.3333, 0.8333, 0.0717], ["C", 0.1667, 1.0, 0.0717], ["C", 0.3333, 0.3333, 0.0717], ["C", 0.5, 0.6667, 0.0717], ["C", 0.5, 0.1667, 0.0717], ["C", 0.6667, 0.5, 0.0717], ["C", 0.8333, 0.8333, 0.0717], ["C", 0.6667, 1.0, 0.0717], ["C", 0.8333, 0.3333, 0.0717], ["C", 0.0, 0.6667, 0.0717], ["C", 0.0, 0.1667, 0.0717], ["Si", 0.1667, 0.5, 0.1149], ["Si", 0.3333, 0.8333, 0.1149], ["Si", 0.1667, 1.0, 0.1149], ["Si", 0.3333, 0.3333, 0.1149], ["Si", 0.5, 0.6667, 0.1149], ["Si", 0.5, 0.1667, 0.1149], ["Si", 0.6667, 0.5, 0.1149], ["Si", 0.8333, 0.8333, 0.1149], ["Si", 0.6667, 1.0, 0.1149], ["Si", 0.8333, 0.3333, 0.1149], ["Si", 0.0, 0.6667, 0.1149], ["Si", 0.0, 0.1667, 0.1149], ["C", 0.1667, 0.6667, 0.1293], ["C", 0.3333, 0.0, 0.1293], ["C", 0.1667, 0.1667, 0.1293], ["C", 0.3333, 0.5, 0.1293], ["C", 0.5, 0.8333, 0.1293], ["C", 0.5, 0.3333, 0.1293], ["C", 0.6667, 0.6667, 0.1293], ["C", 0.8333, 0.0, 0.1293], ["C", 0.6667, 0.1667, 0.1293], ["C", 0.8333, 0.5, 0.1293], ["C", 0.0, 0.8333, 0.1293], ["C", 0.0, 0.3333, 0.1293], ["Si", 0.1667, 0.6667, 0.1724], ["Si", 0.3333, 0.0, 0.1724], ["Si", 0.1667, 0.1667, 0.1724], ["Si", 0.3333, 0.5, 0.1724], ["Si", 0.5, 0.8333, 0.1724], ["Si", 0.5, 0.3333, 0.1724], ["Si", 0.6667, 0.6667, 0.1724], ["Si", 0.8333, 0.0, 0.1724], ["Si", 0.6667, 0.1667, 0.1724], ["Si", 0.8333, 0.5, 0.1724], ["Si", 0.0, 0.8333, 0.1724], ["Si", 0.0, 0.3333, 0.1724], ["C", 1.0, 0.5, 0.1866], ["C", 0.1667, 0.8333, 0.1866], ["C", 0.0, 0.0, 0.1866], ["C", 0.1667, 0.3333, 0.1866], ["C", 0.3333, 0.6667, 0.1866], ["C", 0.3333, 0.1667, 0.1866], ["C", 0.5, 0.5, 0.1866], ["C", 0.6667, 0.8333, 0.1866], ["C", 0.5, 1.0, 0.1866], ["C", 0.6667, 0.3333, 0.1866], ["C", 0.8333, 0.6667, 0.1866], ["C", 0.8333, 0.1667, 0.1866], ["Si", 1.0, 0.5, 0.2298], ["Si", 0.1667, 0.8333, 0.2298], ["Si", 0.0, 0.0, 0.2298], ["Si", 0.1667, 0.3333, 0.2298], ["Si", 0.3333, 0.6667, 0.2298], ["Si", 0.3333, 0.1667, 0.2298], ["Si", 0.5, 0.5, 0.2298], ["Si", 0.6667, 0.8333, 0.2298], ["Si", 0.5, 1.0, 0.2298], ["Si", 0.6667, 0.3333, 0.2298], ["Si", 0.8333, 0.6667, 0.2298], ["Si", 0.8333, 0.1667, 0.2298], ["C", 0.1667, 0.6667, 0.2442], ["C", 0.3333, 0.0, 0.2442], ["C", 0.1667, 0.1667, 0.2442], ["C", 0.3333, 0.5, 0.2442], ["C", 0.5, 0.8333, 0.2442], ["C", 0.5, 0.3333, 0.2442], ["C", 0.6667, 0.6667, 0.2442], ["C", 0.8333, 0.0, 0.2442], ["C", 0.6667, 0.1667, 0.2442], ["C", 0.8333, 0.5, 0.2442], ["C", 0.0, 0.8333, 0.2442], ["C", 0.0, 0.3333, 0.2442], ["H", 0.1667, 0.6667, 0.2686], ["H", 0.3333, 0.0, 0.2686], ["H", 0.1667, 0.1667, 0.2686], ["H", 0.3333, 0.5, 0.2686], ["H", 0.5, 0.8333, 0.2686], ["H", 0.5, 0.3333, 0.2686], ["H", 0.6667, 0.6667, 0.2686], ["H", 0.8333, 0.0, 0.2686], ["H", 0.6667, 0.1667, 0.2686], ["H", 0.8333, 0.5, 0.2686], ["H", 0.0, 0.8333, 0.2686], ["H", 0.0, 0.3333, 0.2686], ["O", 0.529, 0.4252, 0.8108], ["Hf", 0.0768, 0.7043, 0.8819], ["Hf", 0.1077, 0.8089, 0.7274], ["O", 0.4559, 0.8317, 0.8542], ["Hf", 0.4107, 0.9824, 0.8365], ["O", 0.1877, 0.4459, 0.9049], ["O", 0.6549, 0.3168, 0.962], ["O", 0.5473, 0.1038, 0.7135], ["O", 0.8719, 0.7659, 0.7305], ["O", 0.6724, 0.517, 0.9104], ["O", 0.8419, 0.1772, 0.9639], ["O", 0.7409, 0.9662, 0.7035], ["O", 0.1297, 0.9806, 0.7613], ["O", 0.4323, 0.6099, 0.8299], ["N", 0.331, 0.14, 0.6628], ["O", 0.3549, 0.3355, 0.7098], ["Hf", 0.6677, 0.6807, 0.9353], ["N", 0.087, 0.7504, 0.775], ["Hf", 0.6499, 0.9175, 0.8843], ["O", 0.9157, 0.2226, 0.8322], ["Hf", 0.9318, 0.0565, 0.8221], ["O", 0.4689, 0.6948, 0.77], ["O", 0.504, 0.6831, 0.715], ["Hf", 0.1729, 0.5579, 0.9397], ["Hf", 0.8322, 0.0557, 0.7447], ["O", 0.1582, 0.4286, 0.8016], ["O", 0.7975, 0.8422, 0.9004], ["Hf", 0.6197, 0.3088, 0.8306], ["B", 0.2295, 0.0065, 0.676], ["O", 0.6405, 0.4361, 0.7171], ["O", 0.0402, 0.1792, 0.7676], ["B", 0.1681, 0.9034, 0.7808], ["O", 0.857, 0.2464, 0.7462], ["O", 0.3242, 0.8609, 0.7303], ["Hf", 0.3151, 0.3859, 0.8171], ["O", 0.2754, 0.3989, 0.8623], ["B", 0.9265, 0.8799, 0.8868], ["O", 0.5208, 0.7094, 0.8998], ["Hf", 0.6785, 0.1543, 0.9345], ["O", 0.9008, 0.5287, 0.8994], ["B", 0.9599, 0.6152, 0.7779], ["N", 0.2374, 0.7255, 0.9077], ["O", 0.1865, 0.8393, 0.9626], ["Hf", 0.3407, 0.6203, 0.872], ["Hf", 0.0576, 0.3807, 0.7597], ["O", 0.3418, 0.1858, 0.9637], ["Hf", 0.6806, 0.6212, 0.6982], ["O", 0.1414, 0.5931, 0.8526], ["Hf", 0.2092, 0.0835, 0.869], ["O", 0.9833, 0.5106, 0.662], ["O", 0.8182, 0.6798, 0.9617], ["Hf", 0.5401, 0.3902, 0.7648], ["O", 0.8118, 0.1186, 0.6606], ["O", 0.6137, 0.1324, 0.8443], ["O", 0.4941, 0.9648, 0.6624], ["O", 0.1426, 0.3369, 0.9616], ["B", 0.7848, 0.6754, 0.7532], ["O", 0.6966, 0.8484, 0.6594], ["N", 0.5057, 0.0158, 0.961], ["O", 0.3412, 0.6657, 0.9644], ["Hf", 0.9923, 0.4309, 0.8279], ["Hf", 0.3396, 0.9342, 0.9305], ["O", 0.0066, 0.0346, 0.6618], ["B", 0.9363, 0.5891, 0.6787], ["O", 0.7274, 0.9157, 0.8421], ["O", 0.1733, 0.8676, 0.6633], ["O", 0.7917, 0.9405, 0.7862], ["O", 0.9988, 0.5017, 0.9635], ["Hf", 0.9979, 0.1607, 0.9357], ["O", 0.0392, 0.1488, 0.7099], ["Hf", 0.4784, 0.3098, 0.9312], ["O", 0.6616, 0.8269, 0.9626], ["Hf", 0.4995, 0.8953, 0.7045], ["O", 0.6032, 0.2484, 0.7856], ["O", 0.0265, 0.8529, 0.9], ["O", 0.6455, 0.3162, 0.6622], ["O", 0.5132, 0.5185, 0.6648], ["Hf", 0.4985, 0.2459, 0.6952], ["B", 0.5317, 0.6711, 0.7464], ["O", 0.1288, 0.1941, 0.8979], ["O", 0.3316, 0.346, 0.7708], ["O", 0.1904, 0.0071, 0.7061], ["B", 0.7561, 0.4545, 0.905], ["O", 0.5018, 0.9408, 0.7994], ["B", 0.0651, 0.1659, 0.6784], ["O", 0.3717, 0.3775, 0.908], ["O", 0.4015, 0.1783, 0.8467], ["O", 0.3408, 0.1022, 0.9079], ["O", 0.1577, 0.1652, 0.8279], ["O", 0.4129, 0.1879, 0.7442], ["Hf", 0.4845, 0.0494, 0.7612], ["O", 0.5151, 0.4997, 0.9615], ["O", 0.5336, 0.9967, 0.9045], ["O", 0.8134, 0.0989, 0.909], ["Hf", 0.305, 0.4797, 0.691], ["O", 0.8246, 0.4555, 0.8377], ["N", 0.6334, 0.6216, 0.7512], ["Hf", 0.2073, 0.1792, 0.7399], ["O", 0.9936, 0.6217, 0.7077], ["O", 0.9972, 0.0175, 0.9619], ["B", 0.2414, 0.3498, 0.8942], ["O", 0.609, 0.9651, 0.7473], ["O", 0.9667, 0.4902, 0.7837], ["B", 0.7624, 0.9848, 0.6731], ["O", 0.9748, 0.9574, 0.8596], ["O", 0.1902, 0.4706, 0.7264], ["O", 0.3366, 0.6556, 0.6646], ["N", 0.8396, 0.6409, 0.6672], ["O", 0.668, 0.303, 0.9048], ["N", 0.1513, 0.3073, 0.6648], ["Hf", 0.5688, 0.8059, 0.8089], ["O", 0.2993, 0.9791, 0.795], ["O", 0.8207, 0.5939, 0.7729], ["O", 0.2078, 0.8959, 0.8565]]}, "definitions": "The barrier for holes is the channel's valence edge less the insulator's, and that for electrons is the insulator's conduction edge less the channel's. By our own rule, the glass's valence edge passes over one filled level for every 20 anions, which in oxides usually puts it 0.2 to 0.7 eV under the highest, and with nitrogen can put it further. Its conduction edge passes over up to as many empty levels that are spread over fewer than ten atoms.", "run_times": ["r²SCAN and HSE06 on the channel's crystal (8 atoms): 8 s on 16 vCPUs (Intel Xeon).", "melt, quench and vibrations of the glass with PET-MAD, 6 runs (110 atoms): 1,158 to 2,225 s each on 4 vCPUs (AMD EPYC, Intel Xeon).", "r²SCAN relaxation of the glass in the DFT code, 6 runs (110 atoms): 190 to 702 s each on 16 vCPUs (AMD EPYC, Intel Xeon).", "levels of the glass in the DFT code, once with HSE06 and twice with dielectric-dependent PBE0, 6 runs (110 atoms): 440 to 835 s each on 16 vCPUs (AMD EPYC, Intel Xeon).", "melt and quench of the insulator on the channel with PET-MAD, 10 runs (282 atoms): 1,174 to 3,328 s each on 16 vCPUs (AMD EPYC).", "r²SCAN relaxation of the stack in the DFT code, 10 runs (378 atoms): 289 to 834 s each on 16 vCPUs (AMD EPYC, Intel Xeon)."]}